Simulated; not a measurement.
{"material": "amorphous Al₅₈Y₄₂ oxide", "family": "amorphous high-κ oxides", "design": {"base": "Al", "second": "Y", "second_percent": 42, "third": null, "third_percent": 0, "fourth": null, "fourth_percent": 0, "nitrogen": 0}, "nominal_atomic_percent": {"Al": 23.2, "O": 60.0, "Y": 16.8}, "method": "The learned potential PET-MAD-S 1.6 cooled 6 melts of about 100 atoms (starting temperature 3200 to 3800 K) at 70 to 85 K/ps, with its pressure corrected to DFT's, to 45% of their starting temperature, and then to 300 K in a few ps. r²SCAN+rVV10 then relaxed each glass's atoms and volume at 0 K. Springs kept the hot anions from pairing. So fast a quench leaves more disorder than a real glass has, and the composition may really crystallise or unmix. VASP then calculated the cells in r²SCAN+rVV10 at one k-point, without spin. A cell counts as relaxed if no force is over 0.15 eV/Å. A learned potential proposes how the ions follow a strain or a field, and directions in which it slides are pinned. That can leave one cell's modulus a fifth too high. The moduli are Voigt's averages, an upper bound. Neighbours are counted within 1.32 times the cation's usual distance to its three nearest anions, and their means are over the cations. The mean bond length averages each kind of bond's median. The formation energy is from the elements' crystals and molecules, whose runs had their own cutoff and k-meshes, with no correction. The electrons' responses are plain r²SCAN's. The spectrum is of independent electrons on a finer mesh, with the empty bands raised by HSE06's shift. Tauc's line is fitted where α is 30,000 to 200,000 per cm, and no gap is given where it ends well below the cells' lowest transitions. The index is at 633 nm, from ε∞ in a finite field, with that spectrum's dispersion.", "check_against_measurements": {"summary": "Against measurements on dense films and bulk glasses of oxides and oxynitrides, this method's mean error, and its root-mean-square error in a change, were: density 1% low and 5% (45 cases); Young's modulus 18% low and 21% (29 cases); index 1% high and 3% (34 cases); dielectric constant κ 3% low and 37% (76 cases); Tauc gap 13% low and 23% (31 cases, and 1 with no value). Over amorphous materials of all sorts, they were 1% high and 2% for 50 bond lengths, and 1% high and 13% for 53 coordination numbers. No formation energy or thermal conductivity was compared.", "properties": {"density": {"bar": "met", "least_change_taken_as_resolved": "12%"}, "Young's modulus": {"bar": "missed, with an error in a change of 21% (23% among films), against a bar of 11% and 64% for predicting no change", "least_change_taken_as_resolved": "26%"}, "refractive index": {"bar": "missed, with an error in a change of 4.1% among films, against a bar of 3.5% and 19% for predicting no change", "least_change_taken_as_resolved": "7%"}, "dielectric constant κ": {"bar": "missed, with an error in a change of 37% (45% among films), against a bar of 15% and 90% for predicting no change", "least_change_taken_as_resolved": "57%"}, "Tauc gap": {"bar": "missed, with an error in a change of 23%, against a bar of 9% and 39% for predicting no change", "least_change_taken_as_resolved": "26%"}, "mean bond length": {"bar": "missed, with an error in a change of 2.7% among films, against a bar of 2% and 22% for predicting no change", "least_change_taken_as_resolved": "4%"}, "mean coordination number": {"bar": "missed, with an error in a change of 13% (15% among films), against a bar of 10% and 69% for predicting no change", "least_change_taken_as_resolved": "17%"}}}, "density_g_per_cm3": {"mean": 4.11, "standard_error": 0.032, "cells": 6}, "youngs_modulus_gpa": {"mean": 120.849, "standard_error": 6.371, "cells": 6}, "refractive_index": {"mean": 1.814, "standard_error": 0.008, "cells": 4}, "static_dielectric_constant": {"mean": 13.394, "standard_error": 0.231, "cells": 4}, "tauc_gap_ev": {"mean": 5.672, "standard_error": 0.104, "cells": 4}, "mean_coordination": {"mean": 5.271, "standard_error": 0.033, "cells": 6}, "mean_bond_length_angstrom": {"mean": 2.06, "standard_error": 0.004, "cells": 6}, "formation_energy_ev_per_atom": {"mean": -3.503, "standard_error": 0.005, "cells": 6}, "reuss_lower_bound_on_youngs_modulus_gpa": 101.659, "neighbours": {"Al": {"O": {"number": 4.396, "median_distance_angstrom": 1.788}}, "O": {"Al": {"number": 1.697, "median_distance_angstrom": 1.788}, "Y": {"number": 1.817, "median_distance_angstrom": 2.314}}, "Y": {"O": {"number": 6.475, "median_distance_angstrom": 2.314}}}, "spectrum": {"note": "Near and below the gap it includes the defect states that so fast a quench leaves.", "photon_energy_ev": [4.7, 5.2, 5.7, 6.2, 6.7, 7.2, 7.7, 8.2, 8.7], "epsilon_2": [0.0, 0.001, 0.05, 0.177, 0.416, 0.952, 1.66, 2.443, 3.111]}, "notes_on_the_results": {"remarks": ["HSE06's highest filled and lowest empty levels at Γ, which may be a defect's, lie 5.34, 5.47, 5.44, 5.20 eV apart in the cells. It puts the six levels on each side of the gap 1.13 eV further apart, on average, than r²SCAN does.", "Tauc's line is fitted to the cells' mean r²SCAN spectrum of independent electrons, raised by that much, where α is 30,000 to 200,000 cm⁻¹. α first reaches 10,000 cm⁻¹ at 5.85 eV and 100,000 cm⁻¹ at 6.95 eV.", "The cells' own indices are 1.810, 1.838, 1.811, 1.798, and those cells' mean density is 4.112 g/cm³."]}, "run_times": ["melt and quench on the learned potential PET-MAD-S 1.6 (with VASP's single points, to correct its pressure), 6 runs (100 atoms): 6,249 to 8,430 s each on 4 vCPUs (AMD EPYC).", "r²SCAN+rVV10 relaxation in VASP, 6 runs (100 atoms): 242 to 537 s each on 16 vCPUs (AMD EPYC, Intel Xeon).", "r²SCAN response to a field in VASP, 4 runs (100 atoms): 1,150 to 1,822 s each on 16 vCPUs (AMD EPYC, Intel Xeon).", "r²SCAN+rVV10 force constants in VASP, 4 runs (100 atoms): 455 to 550 s each on 16 vCPUs (AMD EPYC, Intel Xeon).", "r²SCAN+rVV10 elastic constants in VASP, 6 runs (100 atoms): 801 to 1,036 s each on 16 vCPUs (AMD EPYC, Intel Xeon).", "HSE06 levels in VASP, 4 runs (100 atoms): 173 to 288 s each on 16 vCPUs (AMD EPYC, Intel Xeon).", "r²SCAN optical spectrum in VASP, 4 runs (100 atoms): 655 to 1,086 s each on 16 vCPUs (AMD EPYC)."]}